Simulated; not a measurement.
{"formula": "MgTi2O5", "space_group": "Cmcm", "property": "the elastic constants, and the bulk, shear and Young's moduli", "method": {"name": "small strains, starting from the crystal as relaxed in AM05", "program": "VASP 6.6.1", "run_in": "AM05", "as_run": ["VASP strained the relaxed crystal, in AM05."], "in_general": "The cell is strained slightly along each independent direction, its atoms are relaxed, and the elastic constants are read from the stresses, in the ground state's own method and magnetic order. The moduli are Hill's means for a dense polycrystal at 0 K. They say how a perfect crystal gives at first, and nothing of when it yields or breaks. Our DFT code, VASP or ABINIT gives the forces and stresses, and our own scripts fit the constants to them. Outside our DFT code they also relax the atoms, and they correct VASP's stress for its cutoff.", "caveats": ["Real samples have Mg and Ti partly exchanged. This is the fully ordered structure."]}, "notes": ["VASP strained the relaxed crystal, in AM05."], "values": {"bulk_modulus_in_GPa": 168, "shear_modulus_in_GPa": 74, "Young's_modulus_in_GPa": 193}, "structure": {"cell": {"a": 3.725, "b": 9.72, "c": 10.02}, "sites": [["Mg", "4c", 0, 0.1968, 0.25], ["Ti", "8f", 0, 0.1327, 0.5666], ["O", "4c", 0, 0.7852, 0.25], ["O", "8f", 0, 0.0462, 0.1128], ["O", "8f", 0, 0.3137, 0.0617]], "relaxed_in": "AM05", "starting_structure": "a calculated one from the Materials Project"}, "notes_on_the_results": {"notes": ["Elastic constants in GPa (atoms relaxed under strains of about 1%, x along a and y in the plane of a and b): C₁₁ = 312, C₁₂ = 150, C₁₃ = 106, C₂₂ = 278, C₂₃ = 90.3, C₃₃ = 252, C₄₄ = 77.2, C₅₅ = 83.9, C₆₆ = 51.6.", "A polycrystal, by Hill's mean: bulk modulus 168 GPa, shear modulus 73.9 GPa, Young's modulus 193 GPa, Poisson's ratio 0.31."]}, "run_times": {"this_calculation": ["The learned potential PET-OMat, finite-difference Hessian to precondition DFT's relaxation, 7 runs (16 atoms): 10 to 14 s each on 4 vCPUs (Intel Xeon), summing to 87 s.", "VASP, AM05 relaxation in a fixed cell for the elastic constants, 7 runs (16 atoms, 108 k-points): from 1.8 min (2 steps) to 2.8 min (4 steps) on 32 vCPUs, summing to 18 min.", "Together these used 9.5 vCPU-hours."]}}